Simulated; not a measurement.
{"property": "adsorption energy", "adsorbate": "SiH3(NSi2H6)", "adsorbate_name": "trisilylamine", "adsorbate_formula": "H9NSi3", "surface": "W(110), with half a layer of O in threefold hollows (2×1)", "series": ["Adsorption of the monoaminosilanes on W(110), with half a layer of O in threefold hollows (2×1), changing the amino group", "Adsorption of SiH3(NSi2H6) on metals with adsorbed O, changing the metal, with its usual cover of O"], "definition": "The energy of the slab with one adsorbate, less those of the relaxed clean slab and the free adsorbate, so that a negative one means binding. It has no zero-point, thermal or spin–orbit term.", "method": "Plane-wave PAW DFT, with a dipole correction and Gaussian smearing of 0.2 eV, extrapolated to none. r²SCAN+rVV10 relaxed the slabs at a cutoff of 570 eV with a Γ-centred 3×3 mesh. rev-vdW-DF2 and vdW-DF2 each relaxed the lowest structure and its references again, with no search of its own (so a looser form may be lower in it) and with the slab scaled to its own lattice, at 510 eV (570 for vdW-DF2). The free adsorbate is in a box, at Γ with 0.01 eV of smearing, relaxed from a conformer that the learned potential OrbMol chose. The DFT code's cutoffs are the middle of a smooth edge, and its single points have its search for lower electronic states. The slab's runs have no spin.", "slab": "The slab was cut from the bulk crystal, with 4 atomic layers. The lowest 2 are held at the bulk's places. Its cell has 64 W and 8 O, and one adsorbate on one side, which is 0.88 per nm².", "search": "The learned potential PET-MAD with D3 and another learned potential proposed poses from 240 starts and 48 further moves. DFT took a few steps in 13 trials, and went on to relax 8. The search was for the whole molecule, and didn't look for its reactions, whose products may lie much lower. Starts were put in contact, so a barrier may lie between the gas and a structure here.", "known_errors": "This sort of face wasn't checked against measurements. On others r²SCAN+rVV10 mostly bound small adsorbates too strongly, with mean errors of 23% for atoms, radicals and CO on bare metals, 31% for other molecules there and 41% on bare conducting compounds. Against the RPA on its own structures, on Cu, Ru, Mo and TiN, r²SCAN+rVV10 bound molecules more strongly by 0.42 eV on average (44%, in 38 cases), and atoms and radicals by 0.45 eV (12%, in 17). rev-vdW-DF2 did so by 21% and 13%. In 70 random cases, two searches that were at least as thorough as this one differed by over 0.05 eV in five (by up to 1.2 eV, or about 50%), and in a sixth only one of them found a minimum with the molecule whole. So a lower structure is missed in a few per cent or more. In 25 cases, 1.3 to 2 times the area moved the energy by 0.02 eV on average (1%), and 0.19 at most. On ten metallic faces two more held layers moved CO's and O's energies by 0.06 eV on average (2%), and by 0.13 at most.", "adsorption_energy_eV": {"r²SCAN+rVV10": -0.99, "rev-vdW-DF2": -0.85, "vdW-DF2": -0.63}, "agreement": "The 3 functionals agree on the sign. They span 0.36 eV, or 36% of r²SCAN+rVV10's value.", "lower_product_from_another_start": {"about": "So in r²SCAN+rVV10 the whole adsorbate is at best metastable. The barrier to this wasn't calculated and may be high, and other products may lie lower.", "binding": "It is split into H7NSi3 (bonded to the surface's O and W) and 2 × H (bonded to the surface's W). Within the adsorbate 2 Si–H bonds opened. Within the slab 1 W–O bond opened.", "energy_from_the_same_zero_eV": {"r²SCAN+rVV10": -2.89, "rev-vdW-DF2": -2.52, "vdW-DF2": -1.18}}, "log10_of_the_desorption_rate_per_s": {"about": "Only an estimate, which takes the binding energy for the barrier. Its prefactor of 1e16 per second is assumed, and could be off by two or three powers of ten. Each 0.1 eV of error in the energy is about another, and r²SCAN+rVV10 mostly binds too strongly, so the true rate is probably higher, and may lie outside the range. A reaction may come first.", "150 °C": {"r²SCAN+rVV10": 4, "range_over_the_functionals": [4, 8]}, "300 °C": {"r²SCAN+rVV10": 7, "range_over_the_functionals": [7, 10]}}, "in_r²SCAN+rVV10": {"geometry": {"about": "A bond here is a distance within 0.4 Å of the sum of two covalent radii, or 0.3 Å with H.", "binding": "2 of its H are each bonded to 1 W of the surface.", "bonds_to_the_surface": {"adsorbate H (which had bonds to 1 Si) to surface W (which had 1 O among its neighbours)": {"ang": [1.95, 2.01], "bond_index_ICOBI": [0.16, 0.14]}}, "height_of_its_lowest_Si_over_the_outermost_O_ang": 2.08, "its_most_changed_bonds_free_and_adsorbed_ang": {"Si–H": [[1.484, 1.557], [1.484, 1.543], [1.484, 1.472], [1.485, 1.473]], "Si–N": [[1.733, 1.754], [1.733, 1.716], [1.733, 1.73]]}, "largest_move_in_the_slab_but_for_H_ang": {"W": 0.1}, "shortest_distance_to_its_periodic_images_ang": 5.72}, "parts_of_the_energy_eV": {"straining_the_slab": 0.18, "straining_the_adsorbate": 0.25, "between_its_periodic_images_without_the_slab": 0.0, "joining_the_two_in_those_shapes": -1.42}, "rVV10's_term_within_the_whole_eV": -0.61, "bader_charges_e": {"net_on_the_adsorbate's_atoms": 0.1, "at_its_closest_bonds_before_and_after": {"adsorbate H (which had bonds to 1 Si)": [-0.7, -0.69], "surface W (which had 1 O among its neighbours)": [0.39, 0.43]}}, "dipole_of_the_free_adsorbate_debye": 0.01, "work_function_clean_and_covered_eV": [5.13, 4.28], "d_band_centre_of_the_clean_site_from_the_fermi_level_eV": {"W": -0.18}, "other_relaxed_structures": [{"binding": "1 of its H is bonded to 1 W of the surface.", "closest_bonds": ["adsorbate H (which had bonds to 1 Si) to surface W (which had 1 O among its neighbours), 1.94 Å"], "energy_from_the_same_zero_eV": -0.98}], "structure": {"about": "In Å, from the slab's nearest atom, with z along the outward normal.", "cell_ang": [[10.951, 0.0, 0.0], [-3.65, 10.325, 0.0], [0.0, 0.0, 29.0]], "adsorbate": ["Si 0.92 -2.61 3.32", "H 0.31 -2.88 1.93", "H -0.13 -3.21 4.18", "H 2.23 -3.27 3.47", "Si 2.56 -0.17 4.04", "N 1.02 -0.91 3.60", "Si -0.35 0.05 3.23", "H 3.16 -1.00 5.10", "H 3.53 -0.06 2.92", "H 2.26 1.19 4.55", "H -1.56 -0.49 3.90", "H -0.14 1.49 3.48", "H -0.84 -0.08 1.76"], "nearest_atoms_of_the_slab": ["W 0.00 0.00 0.00", "W 0.90 -2.61 0.03", "W -2.63 -0.10 -0.02", "O 2.45 -1.72 1.16", "O 1.54 0.86 1.18", "O 3.28 -4.34 1.15", "W -1.73 -2.69 -0.02", "O -3.10 -1.75 1.14", "O -2.18 -4.34 1.15", "W 2.87 -0.10 -0.01", "O 0.54 3.41 1.14", "W -0.89 2.61 -0.07", "W -0.78 -5.27 -0.01", "O -4.02 0.83 1.14", "W 1.85 -5.15 -0.05", "W 5.49 0.02 -0.06", "W 3.78 -2.68 -0.01"]}}, "as_the_other_functionals_relaxed_it": {"rev-vdW-DF2": {"lattice_longer_by_percent": 0.3, "bond_from_its_H_to_W_ang": 1.97}, "vdW-DF2": {"lattice_longer_by_percent": 2.7, "binding": "1 of its H is bonded to 1 W of the surface.", "bond_from_its_H_to_W_ang": 2.13}}, "orbital_levels_from_the_vacuum_eV": {"about": "An empty level within 1.2 eV of the vacuum is left out.", "r²SCAN+rVV10": {"free_adsorbate": {"highest_filled": -6.68}}}, "runs_below": "They are those on the slab with its adsorbate, and any that ran out of memory. The references' had like inputs, and are left out with their warnings. The first steps were stopped after six on purpose, which the DFT code can call a failure.", "run_times": ["relaxations with a learned potential, and not DFT (85 atoms): 26 s on one shared H100.", "search for poses with the learned potential PET-MAD-S 1.6.0 and D3 (85 atoms): 803 s on 16 vCPUs (Intel Xeon).", "r²SCAN+rVV10 first steps from several poses in the DFT code, 4 runs (85 atoms): 770 to 2,993 s each on 8 vCPUs (AMD EPYC, Intel Xeon).", "r²SCAN+rVV10 relaxation, 6 runs (85 atoms): 234 to 1,182 s each on 8 vCPUs (AMD EPYC).", "r²SCAN+rVV10 single point, 5 runs (85 atoms): 225 to 621 s each on 16 vCPUs (AMD EPYC, Intel Xeon).", "run in the DFT code that needed more memory, 3 runs: 188 to 581 s each on 8 vCPUs (Intel Xeon).", "rev-vdW-DF2 relaxation, 2 runs (85 atoms): 384 to 675 s each on 8 vCPUs (AMD EPYC, Intel Xeon).", "rev-vdW-DF2 single point, 2 runs (85 atoms): 88 to 208 s each on 16 vCPUs (AMD EPYC, Intel Xeon).", "vdW-DF2 relaxation, 2 runs (85 atoms): 345 to 527 s each on 16 vCPUs (AMD EPYC).", "vdW-DF2 single point, 2 runs (85 atoms): 78 to 107 s each on 16 vCPUs (AMD EPYC)."]}